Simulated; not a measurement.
{"formula": "ScPdAl", "space_group": "Pnma", "property": "orbital make-up of the electronic states", "method": {"name": "r²SCAN, with Löwdin's projections of the states", "program": "our DFT code", "known_error": "In our tests on 61 crystals, our DFT code and VASP agreed within 0.05 eV on a centre and 1 point on a share nine times in ten, but another choice of orbitals often changes a share by 10 to 60% of itself, and typically moves a centre by 0.1 eV, or by 0.3 for an early metal's d and 0.7 for a metal's p."}, "notes": ["Our DFT code projects the states on free atoms' orbitals, made orthogonal by Löwdin's method, and our own script averages over energy, so counts and shares are approximate.", "A shell's centre is the mean energy of the middle 80% of its filled states, over all its element's atoms, and its marks are the means around their 10% and 90% points. Its count includes its share of the bonds, so a formally empty shell has one too.", "Energies are from the Fermi level, and states are counted down to −12 eV, or −17 for Sc 3d and Al 3p. A shell may have gaps between its marks, so its centre is a mean and needn't be a level. Weight in a distant band can pull a mark far out, and the centre too.", "Densities of states are of both spins, and are converged to about 5%, except beside narrow peaks and in dips. Those at the Fermi level are averaged over about 0.1 eV, so beside a steep edge they take in its tail.", "The rest of the states lies in shells that aren't named, such as most elements' outer s, or in no orbital, as between the atoms. Most metals' empty p shells aren't projected on, so their neighbours' counts and shares take in part of that weight.", "The d shell of Sc is wide enough to take in part of the neighbours' states, so its weight in the filled states and at the Fermi level can be too high."], "structure": {"cell": {"a": 6.467, "b": 4.326, "c": 7.534}, "sites": [["Sc", "4c", 0.0281, 0.25, 0.1839], ["Pd", "4c", 0.2616, 0.25, 0.8851], ["Al", "4c", 0.1497, 0.25, 0.5618]], "relaxed_in": "r²SCAN", "starting_structure": "a calculated one from the Alexandria database"}, "values": {"filled_shells": {"Sc 3d": {"electrons_per_atom": 1.7, "centre_eV": -2.15, "lower_mark_eV": -5.2, "upper_mark_eV": -0.3}, "Pd 4d": {"electrons_per_atom": 9.3, "centre_eV": -4.09, "lower_mark_eV": -5.1, "upper_mark_eV": -3.0}, "Al 3p": {"electrons_per_atom": 2.5, "centre_eV": -2.92, "lower_mark_eV": -5.9, "upper_mark_eV": -0.6}}, "states_at_the_fermi_level_per_eV_per_atom": 0.45, "mean_states_per_eV_per_atom_in_ranges_from_the_fermi_level": {"−1.5 to 0 eV": 0.49, "−0.3 to 0 eV": 0.4, "0 to 0.3 eV": 0.55, "0 to 1.5 eV": 0.84}, "shares_at_the_fermi_level_percent": {"Sc 3d": 48, "Al 3p": 28, "Pd 4d": 9, "the rest": 14}, "states_at_the_fermi_level_per_eV_per_atom_of_its_element": {"Sc 3d": 0.64, "Pd 4d": 0.12, "Al 3p": 0.38}}, "ground_state": {"method": "r²SCAN", "program": "our DFT code", "energy_above_hull_meV_per_atom": 0, "magnetic_order": "none"}, "notes_on_the_results": {"notes": ["Within 1.5 eV of the Fermi level the density of states, per eV and atom and averaged over about 0.1 eV, is highest (1.52) at +1.15 eV. Within 1.5 eV of the Fermi level it is lowest (0.34) at the lower end of that range."]}, "run_times": {"this_property": ["Our DFT code, r²SCAN single point with density of states (12 atoms, 240 k-points, 1,350-point k-mesh for the density of states): 25 s on 16 vCPUs (AMD EPYC)."]}}